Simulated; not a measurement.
{"formula": "FeNi9Pt2", "space_group": "P4/mmm", "property": "magnetocrystalline anisotropy and orbital moments", "method": {"name": "r²SCAN with spin–orbit coupling, in the projected form, by second variation, summed by tetrahedra", "program": "dft", "known_error": "On 20 ferromagnetic metals in our tests, given their measured structures and orders, it had the measured easy direction for 16 and the anisotropy constant within a factor of two for 10, but another order can reverse its sign. r²SCAN has no unique form for spins that can tilt. On 60 random magnets with small cells, in the DFT code but with smearing, older PAW data and coarser k-meshes, the spin–orbit part in its multicollinear form, which we trust less, differed from the projected form's by a median of 21%, and had the other sign for 6. In the projected form, second variation came within 10% of self-consistent runs for 56 of the 58 of those that had both."}, "notes": ["With so heavy an element, second variation can be a third off a self-consistent result.", "The anisotropy is for 0 K, and includes the dipolar energy. We haven't tested the orbital moments against measurements.", "An element's sites are numbered as they come in the structure.", "The remaining notes are on the crystal's structure and ground state.", "r²SCAN puts the magnetic metals Cr, Fe and Co too low in energy beside many of their compounds, so one that has been made can seem unstable, most of all where that element is among its competing phases.", "r²SCAN can give a metal moments that are too large, or that the real one lacks, and can choose the wrong order."], "values": {"anisotropy_constant_MJ_per_m3": -0.5, "anisotropy_energy_meV_per_magnetic_atom": -0.043, "easy_plane_at_right_angles_to": "c", "direction_is_clear_of_the_k_point_error": true, "field_that_turns_it_out_of_the_plane_T": 1.4, "spin_magnetisation_T": 0.91, "orbital_moments_μB": {"spins along c": {"Fe": 0.049, "Ni1": 0.047, "Ni2": 0.04, "Ni3": 0.009, "Ni4": 0.048, "Pt": 0.108}, "spins along [110]": {"Fe": 0.05, "Ni1": 0.046, "Ni2": 0.023, "Ni3": 0.045, "Ni4": 0.039, "Pt": 0.108}}}, "structure": {"cell": {"a": 3.593, "c": 10.73}, "sites": [["Fe", "1a", 0, 0, 0], ["Ni", "1c", 0.5, 0.5, 0], ["Ni", "2e", 0, 0.5, 0.5], ["Ni", "2h", 0.5, 0.5, 0.3268], ["Ni", "4i", 0, 0.5, 0.1578], ["Pt", "2g", 0, 0, 0.3314]], "relaxed_in": "r²SCAN", "starting_structure": "a calculated one from the Alexandria database"}, "ground_state": {"method": "r²SCAN", "program": "dft", "energy_above_hull_meV_per_atom": 12, "magnetic_order": "ferromagnetic"}, "notes_on_the_results": {"notes": ["Spin–orbit coupling is added to the collinear state by second variation. In r²SCAN the spin moments within atomic spheres are Fe 3.17, Ni1 0.83, Ni2 0.91, Ni3 0.86, Ni4 0.84, Pt 0.32 μB. The magnetic atoms are taken to be those of Fe, Ni1, Ni2, Ni3 and Ni4.", "The spins lie in the plane at right angles to c. Along c they cost 0.043 meV per magnetic atom more, so K = −0.50 MJ/m³, to within about 0.09 from the k-points and how they are summed.", "In meV per magnetic atom, the energy along [110] less that along c is made of −0.0243 from spin–orbit coupling in second variation with smearing, −0.0148 from removing the smearing and −0.0043 from the dipolar fields between the atoms (without a sample's shape). Half the change in each element's spin–orbit energy is Fe −0.0077, Ni −0.0327, Pt +0.0122. That splits what two elements cause together equally between them, and would add up to the first part if second order were exact. The shares leave out what removing the smearing adds, so they are at best a rough guide to which element causes the anisotropy.", "Orbital moments are means over a site's atoms, projected on orthogonalised (Löwdin) atomic orbitals, in second variation, and positive where parallel to the atom's spin.", "As a magnet it has no easy axis, and so no magnetic hardness.", "The dipolar part is summed over the spin density of the run without spin–orbit coupling. It leaves out each atom's field on itself, taking an atom to be all the points that lie nearest to it.", "In its projected form, r²SCAN sees the spin density only along the direction that is being tested, so a tilt of the spins away from that direction has no exchange field.", "The finest k-mesh has 7,776 points. The directions' energies are summed on it by tetrahedra, which have no smearing but converge more slowly with the k-mesh. The density, the spin and orbital moments and the elements' shares have a Gaussian smearing of 0.1 eV. The PAW data and the cutoff, of 627 eV, are the defaults of the DFT code."]}, "run_times": {"this_property": ["r²SCAN single point (12 atoms, 288 k-points, spin-polarised): 26 s on 8 vCPUs (Intel Xeon).", "NumPy and SciPy, dipolar sum over the spin density: 6 s on 8 vCPUs (Intel Xeon).", "r²SCAN single point with force-theorem magnetic anisotropy, continued from the converged state, 2 runs (12 atoms, 288 k-points, spin-polarised): 3.5 min (2,304-point k-mesh for the non-self-consistent bands) and 6.0 min (7,776-point k-mesh for the non-self-consistent bands) on 8 vCPUs (Intel Xeon).", "Together these used 80 vCPU-minutes."]}}